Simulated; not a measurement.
{"formula": "Zn2SnSe4", "space_group": "P-42m", "property": "refractive index and optical absorption", "method": {"name": "r²SCAN+rVV10 by independent particles, moved to HSE06's gap, without excitons, local fields, phonons or spin–orbit coupling", "program": "dft", "known_error": "In our tests on 54 crystals with direct gaps over 1.2 eV, it missed the refractive index measured below the gap by 3% on average, while Abbe numbers were about a quarter too high, and absorption near the edge was often only half the measured."}, "notes": ["The onsets share the error of HSE06's gap. In our tests on 150 semiconductors to which it gave 1 to 4 eV, HSE06 missed the measured gap by 0.3 eV on average, and was up to about 1 eV too narrow in ionic ones."], "caution": "Some of these results are doubtful; see the notes after them.", "structure": {"cell": {"a": 5.621, "c": 5.546}, "sites": [["Zn", "2e", 0.5, 0, 0], ["Sn", "1b", 0.5, 0.5, 0.5], ["Se", "4n", 0.2271, 0.2271, 0.2582]], "relaxed_in": "r²SCAN+rVV10", "starting_structure": "a calculated one from the Alexandria database"}, "values": {"refractive_index_at_long_wavelengths": 2.68, "electronic_permittivity": 7.19, "refractive_index_at_589_nm": 2.92, "refractive_index_at_589_nm_by_polarisation": {"across c": 2.96, "along c": 2.83}, "birefringence_at_long_wavelengths": 0.056, "birefringence_at_589_nm": 0.134, "abbe_number": null, "onset_of_direct_absorption_at_1_per_μm_eV": 1.52, "onset_above_band_gap_eV": 0.18, "onset_of_direct_absorption_at_10_per_μm_eV": 2.72, "direct_absorption_at_589_nm_per_μm": 4.8, "efficiency_of_an_ideal_solar_cell_0.5_μm_thick_by_direct_absorption_percent": 28.8}, "ground_state": {"method": "r²SCAN+rVV10", "program": "dft", "energy_above_hull_meV_per_atom": 30, "magnetic_order": "none"}, "notes_on_the_results": {"notes": ["Every transition is moved up by 0.50 eV, which makes the least direct gap 1.34 eV, as in HSE06. That is also its band gap.", "The transition across r²SCAN+rVV10's least direct gap, at Γ, is allowed: its Kane energy 2|p|²/m is 1.34 eV, as a mean over polarisations (0.00 across c and 4.0 along c).", "Some polarisation reaches 1 per μm at 1.37 eV, and at 1.55 eV all of them do, a spread of 0.19 eV. By axis, it is first reached at 1.55 eV across c and 1.37 eV along c.", "Up to 8 eV, the mean ε₂, smoothed by 0.1 eV, has a peak of 12 at 5.5 eV.", "Light of 589 nm lies above the direct gap, so the index there is the real part of a complex one, which we haven't tested and which can change fast with the wavelength. The mean index rises by 0.0967 from 656 to 486 nm, for an Abbe number of 19.8, which doesn't count, since the crystal absorbs at or near those wavelengths.", "Sunlight (AM1.5G) offers 35.1 mA/cm² above the band gap of 1.34 eV, of which a film 500 nm thick on a mirror, with no reflection at its front, absorbs 30.1. With only the radiative loss of a perfect absorber with that gap, a film's efficiency would be 28.8%.", "Spin–orbit coupling, which is left out, narrows the least direct gap by 0.09 eV, and may move the onsets by as much.", "The remaining notes are on the crystal's structure and ground state.", "Another structure of this formula, one built by analogy in space group I-42m, lies 5 meV per atom below the crystal.", "At its size, the gap in r²SCAN+rVV10 is typically 20 to 40% too narrow, by our tests, and can be under half the real one."]}, "run_times": {"this_property": ["HSE06 single point with band energies (7 atoms, 5×5×5 k-mesh, bands at 3 k-points): 25 s on 16 vCPUs (AMD EPYC).", "r²SCAN+rVV10 single point with independent-particle optics (7 atoms, 200 k-points, 100-point k-mesh for the optics, 84 bands, k·p interpolation between the k-points): 36 s on 4 vCPUs (AMD EPYC).", "r²SCAN+rVV10 single point with independent-particle optics (7 atoms, 200 k-points, 1 k-point for the optics, 12 empty bands): 25 s on 4 vCPUs (AMD EPYC).", "Together these used 11 vCPU-minutes."]}}